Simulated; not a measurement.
{"formula": "CsInF4·2H2O", "space_group": "C2/c", "property": "effective masses", "method": {"name": "r²SCAN without spin–orbit coupling or phonons, as the bare bands' conductivity masses, averaged over each edge's carriers at 300 K", "program": "The DFT code and BoltzTraP2 26.3.1", "known_error": "We have no test on bands as narrow as its holes', whose masses depend strongly on the functional, and whose real carriers often hop as small polarons, while in our tests the electrons' masses of 12 semiconductors were 8% off HSE06's."}, "notes": ["A carrier's mass is the harmonic mean over directions.", "The distance to the next band is the least at one k-point, among the states within 0.1 eV of the edge.", "A density-of-states mass gives the effective density of states at 300 K, and can lie under the conductivity mass where a band isn't parabolic.", "Coordinates of k are in the reciprocal axes of the conventional cell.", "The remaining notes are on the crystal's structure and ground state.", "The gap in r²SCAN is typically 20 to 30% too narrow, by our tests."], "values": {"electron_mass_mₑ": 0.56, "electron_masses_by_direction_mₑ": {"at 9° from the normal to the ab plane": 0.53, "at 9° from a": 0.55, "along b": 0.61}, "electron_density_of_states_mass_mₑ": 0.56, "effective_density_of_conduction_states_at_300_K_per_cm3": 1e+19, "conduction_bottom_at": "Γ", "distance_to_the_next_conduction_band_eV": 1.86, "hole_mass_mₑ": 9.2, "hole_masses_by_direction_mₑ": {"at 17° from the normal to the bc plane": 4.5, "along b": 15, "at 17° from c": 28}, "hole_density_of_states_mass_mₑ": 7.2, "effective_density_of_valence_states_at_300_K_per_cm3": 4.9e+20, "valence_top_at": "zone-boundary point k = (1, 0, 0)", "distance_to_the_next_valence_band_eV": 0.01}, "structure": {"cell": {"a": 12.264, "b": 6.842, "c": 9.277, "beta": 124.09}, "sites": [["Cs", "4e", 0, 0.2223, 0.25], ["In", "4c", 0.25, 0.25, 0], ["O", "8f", 0.1303, 0.3585, 0.7343], ["H", "8f", 0.0512, 0.2796, 0.6506], ["H", "8f", 0.1743, 0.4021, 0.6762], ["F", "8f", 0.0781, 0.1653, 0.9751], ["F", "8f", 0.2344, 0.4726, 0.5785]], "relaxed_in": "r²SCAN", "starting_structure": "a calculated one from the Open Quantum Materials Database"}, "ground_state": {"method": "r²SCAN", "program": "dft", "energy_above_hull_meV_per_atom": 0, "magnetic_order": "none"}, "run_times": {"this_property": ["r²SCAN single point with band energies, 5 runs (24 atoms, 36 k-points): from 8 s (bands at 55 k-points) to 29 s (bands at 320 k-points) on 16 vCPUs, summing to 91 s.", "BoltzTraP2, band interpolation and Boltzmann transport (24 atoms, 8 bands, 463 irreducible k-points): 10 s on 4 vCPUs (AMD EPYC).", "Together these used 25 vCPU-minutes."]}}